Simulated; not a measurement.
{"formula": "PbZrF6", "space_group": "Cmme", "property": "Bader charges", "method": {"name": "r²SCAN, with Bader's analysis of the density", "program": "our DFT code", "known_error": "In our tests on over 100 crystals, our DFT code's and VASP's mean charges of an element differed by 0.01 e in the median, and by about 0.3 e at most, in perchlorates, where our DFT code's match a calculation with all the electrons."}, "notes": ["A Bader charge is not an oxidation state: in a salt it's usually smaller, and in an alloy it also counts how the atoms share the space.", "Our own script averages the atoms' charges, and gives any maximum of the density on a bond between two like atoms of a non-metal or metalloid to those atoms.", "The values leave out spin–orbit coupling.", "The remaining notes are on the crystal's structure and ground state.", "The gap of a halide in r²SCAN is typically 25 to 35% too narrow, by our tests.", "With spin–orbit coupling a gap in r²SCAN is usually too narrow, so it needn't be nearer the real one than the gap without."], "structure": {"cell": {"a": 7.542, "b": 11.221, "c": 5.334}, "sites": [["Pb", "4g", 0, 0.25, 0.4686], ["Zr", "4a", 0.25, 0, 0], ["F", "8m", 0, 0.0701, 0.1616], ["F", "16o", 0.1871, 0.1281, 0.7441]], "relaxed_in": "r²SCAN", "starting_structure": "a calculated one from the Materials Project"}, "values": {"mean_charges_e": {"Pb": 1.68, "Zr": 2.9, "F": -0.76}, "mean_basin_volumes_Å3": {"Pb": 20.6, "Zr": 9.3, "F": 13.8}}, "ground_state": {"method": "r²SCAN", "program": "our DFT code", "energy_above_hull_meV_per_atom": 0, "magnetic_order": "none"}, "run_times": {"this_property": ["Our DFT code, r²SCAN single point with Bader charges (16 atoms, 192 k-points): 29 s on 4 vCPUs (AMD EPYC)."]}}